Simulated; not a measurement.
{"formula": "NaBa4Sb3O12", "space_group": "Im-3m", "property": "point defect", "of": {"defect": "N on O's site", "site": ["O", "12d", 0.25, 0, 0.5]}, "method": {"name": "r²SCAN supercell at one k-point, searched from several starting structures in PBEsol, corrected for its size, and set against HSE06's band edges", "program": "VASP 6.6.1, with our DFT code for the band edges and the permittivity, and pydefect 0.10.1 for the correction", "known_error": "Twenty-four acceptors' levels were 0.26 eV from measured ones on average, and mostly too deep; formation energies were 0.5 eV off for Schottky and Frenkel pairs, nearly all in halides, and a like calculation of neutral oxygen vacancies was 0.8 eV off."}, "notes": ["N₂ and O₂ are taken as no richer than at 1000 K and 1 bar, and all else is at 0 K.", "Each charge's spin was chosen at a k-point that splits degenerate levels, and in PBEsol unless another came close there, so a higher one may be the true one. Only the nearest neighbours are listed, so longer bonds may be left out. HSE06 often makes so wide a gap too narrow, by a few tenths of an eV or, in the widest, by over 2 eV, so levels may lie further from one edge or both than is given, and one just inside the true gap may be missed. The edges' error also passes into the formation energies of charged states, and of those with a shallow or localised carrier.", "The remaining notes are on the crystal's structure and ground state.", "The gap in r²SCAN is typically 20 to 30% too narrow, by our tests."], "caution": "Some of these results are doubtful; see the notes after them.", "values": {"host_band_gap_eV": 3.58, "stable_charges": [1, 0, -1], "transition_levels": [{"charges": "+1/0", "above_valence_band_eV": 1.3, "below_conduction_band_eV": 2.28}, {"charges": "0/-1", "above_valence_band_eV": 2.0, "below_conduction_band_eV": 1.58}], "formation_energy_with_fermi_level_at_valence_band_top_eV": {"+1": 2.02, "0": 3.33, "-1": 5.33}, "formation_energy_with_fermi_level_in_mid_gap_eV": 3.33, "growth_for_these_energies": {"favours_the_defect": "most", "chemical_potentials_from_elements_at_0_K_eV": {"N": -1.03, "O": -2.65}, "in_equilibrium_with": ["N₂ gas at 1000 K and 1 bar", "solid NaBa₃SbO₆ from the Materials Project", "solid Ba₂Sb₂O₅ from the Materials Project", "solid Na₃SbO₄ from the Materials Project"]}, "unpaired_electrons": {"+1": 2, "0": 1, "-1": 0}, "capture_of_a_carrier": {"charge_before": -1, "captures": "hole", "zero_phonon_line_eV": 2.0, "relaxation_energy_eV": 1.02, "mean_phonon_energy_meV": 42, "huang_rhys_factor": 24.5, "classical_barrier_to_nonradiative_capture_eV": 0.24, "emission_peak_if_radiative_eV": 0.99, "emission_width_at_300_K_eV": 0.59}}, "structure": {"cell": {"a": 8.3}, "sites": [["Na", "2a", 0, 0, 0], ["Ba", "8c", 0.25, 0.25, 0.25], ["Sb", "6b", 0, 0.5, 0.5], ["O", "12d", 0.25, 0, 0.5], ["O", "12e", 0.2724, 0, 0]], "relaxed_in": "r²SCAN", "starting_structure": "a measured one from the Crystallography Open Database"}, "ground_state": {"method": "r²SCAN", "program": "our DFT code", "energy_above_hull_meV_per_atom": 0, "magnetic_order": "none"}, "notes_on_the_results": {"notes": ["Charges from +1 to −1 were calculated, in a supercell of 80 atoms whose images lie 11.7 Å apart. There, at one mean-value k-point, away from Γ, VASP relaxed ten defect structures with PBEsol, and then, with r²SCAN, the best at each charge that the defect held. A relaxation stops, often at its first step in the second functional, once it is predicted to gain under 4 meV more in the first or 8 meV in the second, and that gain is counted. One that runs out of steps may have up to 50 meV left. The size correction (after Kumagai and Oba) uses a static permittivity of 23. Of two sites it is on the one that is lowest at a charge of −1, by 0.56 eV in PBEsol. Its other charges were started only there, and on another site its levels may differ.", "Aligned by the mean electrostatic potential, HSE06's valence-band top lies 0.83 eV below r²SCAN's, and its conduction-band bottom 0.29 eV above r²SCAN's, whose gap is 2.46 eV with the supercell's settings. These values leave out spin–orbit coupling, which hardly changes the ground state's gap. Unless it is said below, a deep level stays put while those edges move, so its depth changes by that edge's shift.", "At a charge of −1, it has 2 Sb at 2.00 Å and 4 Ba at 2.91 Å, where O had 2 Sb at 2.08 Å and 4 Ba at 2.93 Å. At a charge of 0, with one unpaired electron and 73% of the atoms' spin on one N, it has 2 Sb at 2.11 Å and 4 Ba at 2.97 Å, where O had 2 Sb at 2.08 Å and 4 Ba at 2.93 Å. At a charge of +1, with two unpaired electrons and 67% of the atoms' spin on one N, it has 2 Sb at 2.18 Å and 4 Ba at 3.00 Å, where O had 2 Sb at 2.08 Å and 4 Ba at 2.93 Å.", "At a charge of −1 the defect can capture a hole from the valence-band top, which frees 2.00 eV. The atoms then move, by 2.5 amu^½ Å in mass-weighted distance, and give 1.02 eV to phonons, so the emission peaks at 0.99 eV. Of that relaxation, 0.39 eV is the correction for the cell's size, mostly for the ions' polarisation beyond it. The motion and its forces are only those within the cell. By the forces that set off that motion, the phonons' mean energy is 42 meV, and so the Huang–Rhys factor is 24. That makes the band 0.48 eV wide at half its height in the cold, and 0.59 eV at 300 K. The two states' parabolas cross 0.24 eV up, which is the classical barrier to capture without light. Any error in HSE06's gap passes into these energies. Stiff modes rule the phonons' mean energy, so the Huang–Rhys factor is a lower bound. The hole is taken from its band's edge, though by this method it first traps itself in this crystal, by 0.47 eV, which would lower the zero-phonon line by as much. In our tests in GaN, this method's emission peaks were 0.15 to 0.9 eV too low."]}, "run_times": {"this_property": ["Our DFT code, r²SCAN single point (20 atoms, 32 k-points): 13 s on 4 vCPUs (Intel Xeon).", "Our DFT code, HSE06 single point (20 atoms, 32 k-points): 36 s on 16 vCPUs (Intel Xeon).", "Our DFT code, r²SCAN single point with band energies (20 atoms, 4×4×4 k-mesh, bands at 4 k-points): 13 s on 4 vCPUs (Intel Xeon).", "Our DFT code, r²SCAN DFPT Γ-point phonons, permittivity and Born charges with their ground state (20 atoms, 4×4×4 k-mesh, further k-points of its own for the field's response): 60 s on 16 vCPUs (Intel Xeon).", "pydefect, finite-size charge corrections, 11 runs: 1 to 3 s each on 4 vCPUs, summing to 21 s.", "Its runs, timed or not, include those on the perfect crystal, and any on an element, but not those behind its hull of competing phases."]}}